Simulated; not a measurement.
{"formula": "BaCa3Mg", "space_group": "Pm-3m", "property": "magnetic ground state among collinear orders", "method": {"name": "r²SCAN", "program": "dft", "known_error": "On metals with no moment on V to Ni or in an f shell in our tests, it told rightly whether a magnet has a net moment or is an antiferromagnet in 4 of 7, gave moments to 7 of 18 that have no magnetic order, and made weak magnets' moments several times too large. Its competing phases and elements may have used any of our builds. Put on one zero, their energies agreed within 0.13 meV per atom in nine of ten, but about one magnetic run in fifty ended in another state."}, "notes": ["The moments are spins alone, and a site's is that within a sphere whose radius is about 0.4 of its atom's shortest bond.", "A label such as Ca1 counts that element's sites, in the structure's order."], "caution": "Some of these results are doubtful; see the notes after them.", "structure": {"cell": {"a": 8.593}, "sites": [["Ba", "3c", 0, 0.5, 0.5], ["Ca", "1b", 0.5, 0.5, 0.5], ["Ca", "8g", 0.2217, 0.2217, 0.2217], ["Mg", "3d", 0.5, 0, 0]], "relaxed_in": "r²SCAN", "starting_structure": "a calculated one from the Alexandria database"}, "values": {"magnetic_order": "ferromagnetic", "kind_of_order_is_decided_in_this_method": true, "net_moment_μB_per_formula_unit": 0.54, "magnetisation_T": 0.03, "site_moments_μB": {"Ba": 0.03, "Ca1": 0.11, "Ca2": 0.04, "Mg": 0.09}, "spin_polarisation_at_fermi_level_percent": -42, "list_of_orders": [{"order": "parallel spins", "energy_meV_per_magnetic_atom": 0}, {"order": "no moments", "energy_meV_per_magnetic_atom": 9.9}]}, "ground_state": {"method": "r²SCAN", "program": "dft", "energy_above_hull_meV_per_atom": 77}, "notes_on_the_results": {"notes": ["By their coarse meshes of k-points, the list's energies can be several meV off.", "The polarisation is averaged over about 0.1 eV, and is negative since it favours the minority spin.", "DFT often gives a metal weak moments that the real one lacks, so this one's may not be real.", "This is the lowest state found from four collinear starts. The list's distances and energies, per magnetic atom, are from rougher runs with fewer k-points, on the structure relaxed from parallel spins. With the full k-points, and relaxed only where that promised a gain, the best other state lies 11.7 meV per magnetic atom higher. Most of the moment lies outside the spheres of the atoms that count as magnetic, so these energies aren't couplings between those atoms' spins. The atoms that count as magnetic here are 1/9 of the Ca and all of the Mg."]}}